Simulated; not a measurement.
{"formula": "CaPtAl", "space_group": "Pnma", "property": "optical response and colour of a metal", "method": {"name": "r²SCAN", "program": "dft", "known_error": "In our tests on 21 metals, its reflectance near 633 nm missed the measured one by 4 percentage points in the median, but by 19 to 28 in copper, TiN and AuAl₂, and in an earlier test by 38 in VN."}, "notes": ["The spectrum is that of independent particles, without local fields or spin–orbit coupling. The free electrons' damping isn't calculated, but taken as 0.1 eV. The transitions between bands are smeared by 0.1 eV, and their lifetimes, which would smooth peaks and dips, are left out.", "A reflectance is a flat surface's at normal incidence, and the colour is that of its mirror reflection in daylight. They and ε are means over polarisations. The film is free-standing and has that mean ε, and the sunlight is AM1.5G. The sphere is far smaller than the wavelength, and a value for a range is a mean over photon energy.", "The lowest plasmon is taken as the first energy at which ε₁ rises through zero with an ε₂ under 2, or under 5 if that zero is sharp. The strongest peak of energy loss can lie far higher. Over 8 eV ε₁ often grazes zero, so the plasmon can be many eV wide, and another zero could have counted. Its energy hasn't been tested against measurement."], "caution": "The crystal's structure or ground state is in some doubt; see the notes after the results.", "values": {"unscreened_plasma_energy_of_free_electrons_eV": 4.18, "least_unscreened_plasma_energy_over_polarisations_eV": 3.01, "polarisation_of_plasmon_and_onset": "along b", "lowest_plasmon_eV": 12.6, "interband_onset_eV": null, "reflectance_percent": {"450 nm": 49, "550 nm": 51, "633 nm": 59, "650 nm": 60}, "permittivity_at_633_nm": {"ε1": -6.3, "ε2": 13}, "interband_ε2": {"0.5 eV": 67, "0.75 eV": 44, "1 eV": 35, "1.25 eV": 25, "1.5 eV": 19, "2 eV": 12, "3 eV": 11, "5 eV": 5.1}, "plasmonic_quality_−ε1/ε2_at_633_nm": 0.5, "colour_CIELAB": {"L*": 77, "a*": 3, "b*": 3, "C*": 4}, "sunlight_absorbed_by_an_opaque_piece_percent": 38, "daylight_through_a_10_nm_film_percent": 35, "width_of_hyperbolic_range_eV": 0.0, "absorption_of_a_small_sphere_in_water_um2_per_um3": {"400 to 700 nm": 23, "700 to 1350 nm": 5.7}, "mean_interband_ε2_from_800_to_2500_nm": 36}, "structure": {"cell": {"a": 7.143, "b": 4.276, "c": 7.815}, "sites": [["Ca", "4c", 0.0247, 0.25, 0.1753], ["Pt", "4c", 0.2865, 0.25, 0.8802], ["Al", "4c", 0.1409, 0.25, 0.5626]], "relaxed_in": "r²SCAN", "starting_structure": "a measured one from the Crystallography Open Database"}, "ground_state": {"method": "r²SCAN", "program": "dft", "energy_above_hull_meV_per_atom": 0, "magnetic_order": "none"}, "notes_on_the_results": {"notes": ["The DFT code found the electrons' ground state again for the spectrum, with its own PAW datasets, at the structure that an earlier build had relaxed. The spectrum's ε₁ includes, at each photon energy, the part from the empty bands above those that are summed, and from the atoms' cores where their datasets allow that.", "The free electrons' plasma energy is 4.18 eV (4.0 along a, 5.2 along b and 3.0 along c). The plasmon is given for light polarised along b, where the crystal conducts best. That polarisation's ε₁ first rises through zero at 7.08 eV, but with an ε₂ of 3.3 that is too damped to count as a plasmon. With such a loss a zero counts only if its width is under a fifth of its energy, and this one's is more than that energy. The lowest zero that is sharp, or has little loss, is the plasmon at 12.60 eV. By axis, the lowest plasmons are: none under 8 eV (a zero at 4.17 eV is too damped) along a, none under 8 eV (a zero at 7.08 eV is too damped) along b and 5.54 eV (a zero at 2.30 eV is too damped) along c.", "For light polarised along b, the ε₂ of the transitions between bands is already over 1 at 0.3 eV, the lowest energy that is looked at, so no onset is given. A clear window, in which it stays under 1 just above the plasmon, is looked for only where the plasmon lies under 5 eV.", "At 633 nm, depending on the polarisation, it reflects 60% along a, 60% along b and 56% along c, a contrast of 4 points.", "The absorption of a small sphere of it in water has no strong, clear peak between 0.5 and 5 eV, but rises to 88 μm² per μm³ by 5 eV. The sphere's plasmon needs ε₁ near −3.5 and a small ε₂.", "From 7.08 eV to 7.78 eV, ε₁ is negative for one polarisation and positive for another, and that is the widest of several such stretches. But to count as hyperbolic it has to be larger in size than ε₂ in both, and no such range is 0.05 eV wide. Within that stretch it comes nearest at 7.60 eV, where ε is −0.70 + 3.6i along a, 0.72 + 3.8i along b and −0.34 + 2.7i along c.", "ε₁ only grazes zero at the plasmon of 12.60 eV, so a small change in ε₁ would remove that crossing. At energies just above the plasmon it stays under 0.01, and it turns negative again at 12.70 eV. Its widest positive stretch after that is from 13.66 eV to the spectrum's end, at 24.00 eV.", "The remaining notes are on the crystal's structure and ground state.", "Learned potentials relaxed some other structures of this formula and put them higher, and DFT didn't calculate them, so one may still be lower."]}, "run_times": {"this_property": ["r²SCAN single point with independent-particle optics (12 atoms, 240 k-points, 111 empty bands, k·p interpolation between 60 of the k-points): 84 s on 16 vCPUs (Intel Xeon)."]}}